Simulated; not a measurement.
{"formula": "KS2O3", "space_group": "Cc", "property": "point defect", "of": {"defect": "Cl on O's site", "site": ["O", "4a", 0.1162, 0.058, 0.4388]}, "method": {"name": "r²SCAN supercell at one k-point, searched from several starting structures in PBEsol, corrected for its size, and set against HSE06's band edges", "program": "VASP 6.6.1, with our DFT code for the band edges and the permittivity, and pydefect 0.10.1 for the correction", "known_error": "Twenty donors' levels were 0.15 eV from measured ones on average, but the seven deeper than 0.1 eV were 0.4 off and the worst 1.4, and localised holes were up to 0.8 eV too deep; formation energies were 0.5 eV off for Schottky and Frenkel pairs, nearly all in halides, and a like calculation of neutral oxygen vacancies was 0.8 eV off."}, "notes": ["The remaining notes are on the crystal's structure and ground state.", "The gap in r²SCAN is typically 20 to 30% too narrow, by our tests."], "caution": "Some of these results are doubtful; see the notes after them.", "structure": {"cell": {"a": 22.225, "b": 8.005, "c": 10.137, "beta": 102.48}, "sites": [["K", "4a", 0, 0.0725, 0], ["K", "4a", 0.1551, 0.4118, 0.0613], ["K", "4a", 0.2053, 0.1151, 0.6763], ["K", "4a", 0.2918, 0.3453, 0.3906], ["S", "4a", 0.0099, 0.4468, 0.1759], ["S", "4a", 0.0319, 0.3104, 0.3458], ["S", "4a", 0.0551, 0.3165, 0.7326], ["S", "4a", 0.1188, 0.1941, 0.3451], ["S", "4a", 0.2727, 0.1699, 0.0069], ["S", "4a", 0.3639, 0.3707, 0.7187], ["S", "4a", 0.3688, 0.2108, 0.023], ["S", "4a", 0.3783, 0.1429, 0.8372], ["O", "4a", 0.0136, 0.1993, 0.6497], ["O", "4a", 0.0585, 0.3012, 0.877], ["O", "4a", 0.1153, 0.3315, 0.6979], ["O", "4a", 0.1162, 0.058, 0.4388], ["O", "4a", 0.1179, 0.1438, 0.2062], ["O", "4a", 0.1674, 0.3167, 0.3959], ["O", "4a", 0.2405, 0.299, 0.9168], ["O", "4a", 0.2595, 0.0012, 0.9537], ["O", "4a", 0.2656, 0.1891, 0.1463], ["O", "4a", 0.2972, 0.3908, 0.6711], ["O", "4a", 0.3917, 0.5041, 0.8089], ["O", "4a", 0.395, 0.3293, 0.6102]], "relaxed_in": "r²SCAN", "starting_structure": "a measured one from the Crystallography Open Database"}, "values": {"host_band_gap_eV": 5.11, "stable_charges": [1, 0, -1], "transition_levels": [{"charges": "+1/0", "above_valence_band_eV": null, "below_conduction_band_eV": null}, {"charges": "0/-1", "above_valence_band_eV": 2.81, "below_conduction_band_eV": 2.31, "kind": "hole localised at the defect"}], "formation_energy_with_fermi_level_at_valence_band_top_eV": {"+1": -0.02, "0": 1.48, "-1": 4.28}, "formation_energy_with_fermi_level_in_mid_gap_eV": 1.48, "growth_for_these_energies": {"favours_the_defect": "most", "chemical_potentials_from_elements_at_0_K_eV": {"Cl": -1.2, "O": -1.85}, "in_equilibrium_with": ["the phases into which the crystal would decompose, in its place", "Cl₂ gas at 1000 K and 1 bar", "elemental S", "solid K₂SO₄ from the Materials Project", "solid K₂S₂O₇ from the Materials Project"]}, "unpaired_electrons": {"+1": 0, "0": 1, "-1": 0}}, "ground_state": {"method": "r²SCAN", "program": "our DFT code", "energy_above_hull_meV_per_atom": 39, "magnetic_order": "none"}, "notes_on_the_results": {"notes": ["Charges from +1 to −1 were calculated, in a supercell of 96 atoms whose images lie 11.8 Å apart. There, at one mean-value k-point, away from Γ, VASP relaxed 13 defect structures with PBEsol, and then, with r²SCAN, the best at each charge that the defect held. A relaxation stops, often at its first step in the second functional, once it is predicted to gain under 4 meV more in the first or 8 meV in the second, and that gain is counted. One that runs out of steps may have up to 50 meV left. The size correction (after Kumagai and Oba) uses a static permittivity taken as 5.4 to 6.0 by axis. In our DFT code's perturbation theory with r²SCAN a polar vibration is too near zero in frequency to fix the permittivity, and that vibration is taken as real and very soft. Of three sites it is on the one that is lowest at a charge of +1, by 0.09 and 0.19 eV in PBEsol. Its other charges were started only there, and on another site its levels may differ. Of the twelve sites that O has, only three were calculated.", "Aligned by the mean electrostatic potential, HSE06's valence-band top lies 0.55 eV below r²SCAN's, and its conduction-band bottom 0.39 eV above r²SCAN's, whose gap is 4.18 eV with the supercell's settings. Unless it is said below, a deep level stays put while those edges move, so its depth changes by that edge's shift.", "The level (+1/0) isn't settled, since if the localised hole comes out too deep, it comes out too near the valence band. The crossing (+1/−1) doesn't depend on that, and lies 2.15 eV above the valence-band top. At the level (0/−1) the hole is localised on and around one Cl (one with 4 K neighbours). Its energy is taken from the orbital that it empties, in the distorted cell with that orbital filled, since r²SCAN would spread it out, and moves with the valence-band top from r²SCAN to HSE06. In our tests holes that spread this far over their neighbours came out 0.2 to 0.3 eV too deep in a cell of the usual size.", "At a charge of +1, it has 1 S at 2.02 Å, where O had 1 S at 1.45 Å, and lies 0.3 Å off the site. At a charge of −1, it has 2 S at 2.87 to 3.35 Å, 4 K at 2.97 to 3.13 Å and 6 O at 2.97 to 3.48 Å, where O had 1 S at 1.45 Å, 4 O at 2.46 to 3.19 Å and 2 K at 2.80 to 2.97 Å, and lies 0.9 Å off the site, and one O atom has moved 1.2 Å away from the defect's site. At a charge of 0 the defect has the localised hole. 27% of its orbital is on one Cl, with 52% in all on three S and 10% on one O, up to 5.4 Å away. The Cl's 4 bonds to K, of 2.97 to 3.13 Å, change by between −0.01 and +0.25 Å. The Cl moves 0.19 Å relative to those neighbours.", "These energies put the crystal 39 meV per atom above its competing phases of other formulas, so it is taken as level with them, which narrows the chemical potentials' range or fixes them.", "The following capture's numbers are only for information, and aren't settled, since the carrier is loosely trapped, and in GaN such a one's emission came out 0.8 eV too low. At a charge of 0 the defect can capture an electron from the conduction-band bottom, which frees 2.31 eV. The atoms then move, by 8.1 amu^½ Å in mass-weighted distance, and give 1.40 eV to phonons, so the emission peaks at 0.91 eV. Of that relaxation, 0.32 eV is the correction for the cell's size, mostly for the ions' polarisation beyond it. The motion and its forces are only those within the cell. By the forces that set off that motion, the phonons' mean energy is 41 meV, and so the Huang–Rhys factor is 34. That makes the band 0.57 eV wide at half its height in the cold, and 0.69 eV at 300 K. The two states' parabolas cross 0.15 eV up, which is the classical barrier to capture without light. Any error in HSE06's gap passes into these energies.", "By this method a hole also traps itself in the perfect crystal, by 0.98 eV, so no more than the rest of its depth binds it to the defect.", "These numbers aren't settled, and are only for information. Counted from the valence-band top, the runs put the level (+1/0) at 1.50 eV.", "Cl₂ and O₂ are taken as no richer than at 1000 K and 1 bar, and all else is at 0 K. With the Fermi level less than 0.02 eV above the valence-band top, or less than 0.83 eV below the conduction-band bottom, its energy is below zero, so it would form until it had pushed the Fermi level back.", "By this method, the last electron at a charge of −1 is bound hardly more deeply, if at all, than one that traps itself in the perfect crystal, which gains 2.16 eV with its self-interaction avoided. So it may belong or pass to the host, and that charge may not be stable. Only the nearest neighbours are listed, so longer bonds may be left out. HSE06 often makes so wide a gap too narrow, by a few tenths of an eV or, in the widest, by over 2 eV, so levels may lie further from one edge or both than is given, and one just inside the true gap may be missed. The edges' error also passes into the formation energies of charged states, and of those with a shallow or localised carrier."]}, "run_times": {"this_property": ["Our DFT code, r²SCAN single point (48 atoms, 15 k-points): 39 s on 4 vCPUs (Intel Xeon 6975P-C).", "Our DFT code, HSE06 single point with band energies (48 atoms, 9 k-points, bands at 2 k-points): 4.8 min on 32 vCPUs (Intel Xeon).", "Our DFT code, r²SCAN single point with band energies (48 atoms, 30 k-points, bands at 4 k-points): 99 s on 4 vCPUs (Intel Xeon Platinum 8259CL).", "Our DFT code, r²SCAN DFPT Γ-point phonons, permittivity and Born charges with their ground state (48 atoms, 15 k-points, further k-points of its own for the field's response): 10 s on one H100 GPU.", "pydefect, finite-size charge corrections, 29 runs: 2 to 5 s each on 4 vCPUs (AMD EPYC), summing to 92 s.", "Its runs, timed or not, include those on the perfect crystal, and any on an element, but not those behind its hull of competing phases."]}}